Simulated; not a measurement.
{"property": "energy of a planar fault", "host": "IrAl", "host_structure": "B2", "fault": "antiphase boundary on (1 1 0), with a shift of 1/2[1 -1 1]", "condition": "+2% of biaxial strain", "series": ["The antiphase boundary on (1 1 0), with a shift of 1/2[1 -1 1] in B2 IrAl, by biaxial strain"], "definition": "The energy is the excess over the perfect crystal, for each unit of the fault's area. As it relaxed, its two sides moved 0.8 Å sideways from the ideal structure's. The strain lies in the fault's plane, and the crystal is free along the normal.", "method": "r²SCAN, with plane waves and PAW, in a periodic cell of 22 atoms with no vacuum, and one fault in its 23 Å. Its structure was searched for in the unstrained neutral crystal. The learned potential PET-MAD relaxed 4 shaken starts, and 4 in cells doubled in the plane. r²SCAN relaxed the ideal structure, the potential's lowest and a shake of the best, with the atoms and the cell's third vector free. No atom was added or removed. The best was then shaken and relaxed again with the biaxial strain, so a quite different form that this favours would be missed. The plane waves faded out smoothly about a cutoff of 570 eV, with Gaussian smearing of 0.2 eV, and energies are taken to zero width. It was relaxed on 13×10×2 (generalised) k-points, and its energy is on 27×19×4 (generalised). The DFT code's search for lower electronic states ran on each final structure, and included magnetic ones. PBEsol, RPBE and LDA repeated it as single points on r²SCAN's structures, at 330, 330 and 330 eV. The structures were scaled by 0.999 for PBEsol, 1.013 for RPBE and 0.992 for LDA, which brings the pure host to that functional's own volume. There is no spin–orbit coupling, and no vibration or temperature. Neighbours are listed out to 3.16 Å, or to 1.22 times the nearest one's distance if that is more.", "known_errors": "This method missed its check against measurements. On 15 faults in eight ordered metals the median error was 41% (57 mJ/m²), 13 were too high, seven of them twofold or more, and only 52 of 75 pairs were in the right order. Cells half as long again moved 14 faults' energies by 1.2 mJ/m² (0.5%) on average, and at most by 9 (2.5%). A search with about three times the starts changed none of 19 boundaries drawn at random. A metal's expansion is an estimate, corrected by the finer mesh's stress and a guessed stiffness, and can differ by 0.05 Å from its relaxed structure's. The effect of strain or of carriers hasn't been checked against measurements.", "fault_energy_mJ_per_m2": {"r2SCAN": 632, "PBEsol": 589, "RPBE": 499, "LDA": 587}, "agreement": "The methods agree on the sign. They span 133, or 23% of their mean size.", "at_the_fault_r2SCAN": {"energy_for_each_cell_of_the_plane_meV": 520.1, "area_of_that_cell_ang2": 13.19, "on_the_coarser_mesh_mJ_per_m2": 630, "expansion_along_the_normal_ang": 0.21, "nearest_inequivalent_atoms": [{"element": "Ir", "height_ang": -5.37, "neighbours_ang": "2 Al at 2.564, 2 Al at 2.629, 4 Al at 2.644, 1 Ir at 2.977, 1 Ir at 2.990, 2 Ir at 3.005, 2 Ir at 3.054", "bader_charge_e": -2.25}, {"element": "Ir", "height_ang": -3.3, "neighbours_ang": "2 Al at 2.547, 2 Al at 2.640, 4 Al at 2.651, 1 Ir at 2.920, 1 Ir at 2.977, 1 Ir at 3.005, 2 Ir at 3.054, 1 Ir at 3.092", "bader_charge_e": -2.27}, {"element": "Ir", "height_ang": -1.21, "neighbours_ang": "3 Al at 2.535, 2 Al at 2.602, 2 Al at 2.689, 1 Ir at 2.920, 2 Ir at 2.989, 2 Ir at 3.054, 1 Ir at 3.092", "bader_charge_e": -2.35}, {"element": "Al", "height_ang": 1.06, "neighbours_ang": "1 Ir at 2.534, 2 Ir at 2.602, 2 Ir at 2.650, 2 Ir at 2.689, 2 Al at 2.836, 1 Al at 2.956, 2 Al at 3.054, 1 Al at 3.061", "bader_charge_e": 2.21}, {"element": "Ir", "height_ang": 1.13, "neighbours_ang": "3 Al at 2.535, 2 Al at 2.602, 2 Al at 2.689, 1 Ir at 2.920, 2 Ir at 2.989, 2 Ir at 3.054, 1 Ir at 3.092", "bader_charge_e": -2.35}, {"element": "Al", "height_ang": 3.15, "neighbours_ang": "2 Ir at 2.535, 2 Ir at 2.629, 2 Ir at 2.640, 2 Ir at 2.651, 1 Al at 2.956, 1 Al at 3.010, 1 Al at 3.026, 2 Al at 3.054, 1 Al at 3.061", "bader_charge_e": 2.3}, {"element": "Ir", "height_ang": 3.22, "neighbours_ang": "2 Al at 2.547, 2 Al at 2.640, 4 Al at 2.651, 1 Ir at 2.920, 1 Ir at 2.977, 1 Ir at 3.005, 2 Ir at 3.054, 1 Ir at 3.092", "bader_charge_e": -2.27}, {"element": "Al", "height_ang": 5.26, "neighbours_ang": "2 Ir at 2.547, 2 Ir at 2.605, 4 Ir at 2.644, 1 Al at 3.000, 2 Al at 3.011, 1 Al at 3.026, 2 Al at 3.054", "bader_charge_e": 2.31}, {"element": "Ir", "height_ang": 5.29, "neighbours_ang": "2 Al at 2.564, 2 Al at 2.629, 4 Al at 2.644, 1 Ir at 2.977, 1 Ir at 2.990, 2 Ir at 3.005, 2 Ir at 3.054", "bader_charge_e": -2.25}]}, "perfect_crystal_r2SCAN": {"space_group": "Pm-3m (221)", "unstrained_cell_to_which_the_indices_refer": {"a_ang": 2.994, "b_ang": 2.994, "c_ang": 2.994, "alpha": 90.0, "beta": 90.0, "gamma": 90.0}, "bulk_modulus_at_fixed_shape_and_sites_GPa": 250, "stress_xx_yy_zz_GPa_tension_positive": [6.5, 9.3, 0.0], "atoms": [{"element": "Ir", "neighbours_ang": "4 Al at 2.583, 4 Al at 2.644, 4 Ir at 3.000, 2 Ir at 3.054", "bader_charge_e": -2.31}, {"element": "Al", "neighbours_ang": "4 Ir at 2.583, 4 Ir at 2.644, 4 Al at 3.000, 2 Al at 3.054", "bader_charge_e": 2.31}]}, "structure_r2SCAN": {"space_group": "C2/m (12)", "cell_ang": [[3.054, 0.0, 0.0], [0.0, 4.318, 0.0], [-1.527, 0.759, 23.132]], "atoms_ang": ["Ir 0.004 1.753 0.899", "Al 1.530 -0.408 0.905", "Ir 0.004 -0.411 2.978", "Al 1.530 1.747 2.996", "Ir 0.004 1.739 5.056", "Al 1.530 -0.422 5.088", "Ir 0.004 -0.440 7.126", "Al 1.530 1.726 7.196", "Ir 0.004 1.600 9.216", "Al 1.530 -0.506 9.291", "Ir 1.530 2.670 11.552", "Al 0.004 0.457 11.478", "Ir 1.530 0.391 13.642", "Al 0.004 2.544 13.572", "Ir 1.530 2.531 15.712", "Al 0.004 0.373 15.680", "Ir 1.530 0.362 17.791", "Al 0.004 2.523 17.773", "Ir 1.530 2.517 19.869", "Al 0.004 0.359 19.863", "Ir 1.530 0.355 21.950", "Al 0.004 2.515 21.950"]}, "run_times": ["r²SCAN relaxation of the perfect crystal, in the DFT code (2 atoms): 17 s on 8 vCPUs (AMD EPYC).", "a search of a boundary's structures on the learned potential PET-MAD (22 atoms): 32 s on 16 vCPUs (AMD EPYC).", "r²SCAN relaxation of a fault, with single points of it and of the perfect crystal, in the DFT code (22 atoms): 722 s on 16 vCPUs (AMD EPYC).", "r²SCAN relaxation of a fault under its strain or carriers, with single points of it and of the perfect crystal, in the DFT code (22 atoms): 3,202 s on 16 vCPUs (Intel Xeon).", "PBEsol search for the perfect crystal's volume, in the DFT code (2 atoms): 5 s on 8 vCPUs (AMD EPYC).", "PBEsol single points on r²SCAN's structures, in the DFT code (22 atoms): 159 s on 16 vCPUs (AMD EPYC).", "RPBE search for the perfect crystal's volume, in the DFT code (2 atoms): 6 s on 8 vCPUs (AMD EPYC).", "RPBE single points on r²SCAN's structures, in the DFT code (22 atoms): 212 s on 16 vCPUs (AMD EPYC).", "LDA search for the perfect crystal's volume, in the DFT code (2 atoms): 5 s on 8 vCPUs (AMD EPYC).", "LDA single points on r²SCAN's structures, in the DFT code (22 atoms): 357 s on 16 vCPUs (Intel Xeon)."]}